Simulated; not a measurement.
{"formula": "MgTe", "space_group": "Fm-3m", "property": "infrared spectrum", "method": {"name": "r²SCAN+rVV10, from the harmonic vibrations at Γ and the Born charges, with the response to a field in r²SCAN", "program": "dft", "known_error": "In our tests of r²SCAN on 200 measured infrared and Raman lines of 41 crystals, half of the frequencies were within 1.6% and nine in ten within 7%, soft ones worst, but no intensity was compared with a measurement."}, "notes": ["By symmetry, the optical modes are T1u, seen in infrared spectra alone.", "The lines are at their harmonic, transverse frequencies. Stability away from Γ wasn't calculated. Intensities are areas, averaged over directions and for a mole of the formula as it's written. A relative one has the largest as 100. Only the main shares of the kinetic energy are given.", "The values leave out spin–orbit coupling.", "The remaining notes are on the crystal's structure and ground state.", "Without spin–orbit coupling, a narrow gap in r²SCAN+rVV10 of a compound of Sb, Te, Hg or Tl can be too wide as well as too narrow.", "With spin–orbit coupling a gap in r²SCAN+rVV10 is usually too narrow, so it needn't be nearer the real one than the gap without."], "caution": "The crystal's structure or ground state is in some doubt; see the notes after the results.", "values": {"infrared_active_lines": 1, "strongest_line_cm-1": 152, "its_intensity_km_per_mol": 1006, "total_intensity_km_per_mol": 1006, "highest_polar_longitudinal_frequency_cm-1": 258, "lines": [{"frequency_cm-1": 152, "symmetry": "T1u", "relative_intensity": 100, "raman_active": false, "kinetic_energy": "Mg 84%, Te 16%"}]}, "measured": ["Measured on MgTe (phase not stated): zone-centre LO phonon 292 cm⁻¹ (300 K, Raman spectroscopy)."], "structure": {"cell": {"a": 5.926}, "sites": [["Mg", "4a", 0, 0, 0], ["Te", "4b", 0.5, 0.5, 0.5]], "relaxed_in": "r²SCAN+rVV10", "starting_structure": "a calculated one from the Materials Project"}, "ground_state": {"method": "r²SCAN+rVV10", "program": "dft", "energy_above_hull_meV_per_atom": 36, "magnetic_order": "none"}, "notes_on_the_results": {"notes": ["The Born charges, as means over directions and each element's atoms, are 2.65 for Mg and −2.65 for Te. A flat surface's strongest phonon polariton, at which the permittivity is −1, lies at 248 cm⁻¹.", "The remaining notes are on the crystal's structure and ground state.", "The crystal lies 36 meV per atom above another structure of this formula, a measured one (COD 1538744) in space group P6_3mc."]}, "run_times": {"this_property": ["r²SCAN+rVV10 finite-difference Γ-point phonons with their ground state (2 atoms, 7×7×7 k-mesh): 9 s on 4 vCPUs (Intel Xeon).", "r²SCAN DFPT permittivity and Born charges with their ground state (2 atoms, 7×7×7 k-mesh, further k-points of its own for the field's response): 13 s on 4 vCPUs (Intel Xeon).", "Together these used 88 vCPU-seconds."]}}